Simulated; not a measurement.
{"formula": "FeRuIrGa", "space_group": "F-43m", "property": "Mössbauer parameters", "of": {"nucleus": "193Ir"}, "method": {"name": "r²SCAN", "program": "dft", "known_error": "In our tests its isomer shifts missed 7 measured ones by 0.12 mm/s on average, of a range of 2.5, but none was in an alloy."}, "notes": ["The parameters are for atoms at rest. They are calculated with harder PAW data than usual. Velocities are for the γ ray of 73 keV.", "The hyperfine field rests on the calculated magnetic order, leaves out its orbital and dipolar parts, which can be as large, and isn't given as a value. It has hardly been tested at this nucleus, and may be several times off.", "The isomer shift is against Ir metal, from the density at the nucleus by a straight line that is fitted to the measured shifts of 7 sites. So few sites make the known error itself unsure, and five of them are complex ions, which we calculated in salts of our own choice.", "The values leave out spin–orbit coupling.", "The remaining notes are on the crystal's structure and ground state.", "r²SCAN can give a metal moments that are too large, or that the real one lacks, and can choose the wrong order."], "structure": {"cell": {"a": 5.989}, "sites": [["Fe", "4a", 0, 0, 0], ["Ru", "4c", 0.25, 0.25, 0.25], ["Ir", "4d", 0.75, 0.75, 0.75], ["Ga", "4b", 0.5, 0.5, 0.5]], "relaxed_in": "r²SCAN", "starting_structure": "a calculated one from the Alexandria database"}, "values": {"sites": {"Ir": {"isomer_shift_mm_per_s": -0.49, "quadrupole_splitting_mm_per_s": 0, "contact_hyperfine_field_T": null}}}, "ground_state": {"method": "r²SCAN", "program": "dft", "energy_above_hull_meV_per_atom": 0, "magnetic_order": "ferromagnetic"}, "notes_on_the_results": {"notes": ["At Ir the calculation gives a contact hyperfine field of −106.5 T, counted as positive along the crystal's net spin moment.", "By Löwdin's projections, Ir's d orbitals hold 8.12 electrons. These counts move charge from anions to cations, so they compare only between sites with like neighbours, and to about 0.03 electron."]}, "run_times": {"this_property": ["r²SCAN single point with electric field gradients (4 atoms, 26×26×26 k-mesh, spin-polarised, 800 eV cutoff): 83 s on 16 vCPUs (AMD EPYC).", "r²SCAN single point with electric field gradients (4 atoms, 19×19×19 k-mesh, spin-polarised, 800 eV cutoff): 2.3 min on 4 vCPUs (AMD EPYC).", "r²SCAN single point (4 atoms, 16×16×16 k-mesh, spin-polarised): 49 s on 4 vCPUs (AMD EPYC).", "Together these used 35 vCPU-minutes."]}}